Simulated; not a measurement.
{"formula": "SrGaAlSe4", "space_group": "P4/nbm", "property": "phonon spectrum", "method": {"name": "harmonic phonons by finite displacements in r²SCAN+rVV10", "program": "The DFT code for the forces and phonopy 4.13 for the interpolation, with our own scripts for the force constants and sums", "known_error": "In our tests of r²SCAN on insulators without moments, the highest optical frequency at Γ, without any longitudinal shift, was typically 1.3% from the measured one (91 crystals) and the entropy at 298 K 1.2% (62), with nine in ten within about 6 and 4%, but one soft polar mode was 30% too low."}, "notes": ["The force constants are from frozen waves at 6 distinct wavevectors, on a superlattice that is at least 12 Å across.", "The LO–TO splitting is from Born charges and ε∞ found by perturbation theory with r²SCAN.", "The optical frequencies at Γ are without the shift of the longitudinal modes.", "The sums over the modes are given whether or not the crystal survives to each temperature, and leave out anharmonicity and thermal expansion.", "An instability between the calculated wavevectors could be missed, as could a weak one to a uniform strain.", "The Debye temperature is that of a Debye spectrum with the same mean frequency, and can lie far from the usual one, which rests on the sound waves.", "The dispersion's lines are in the reciprocal axes of the conventional cell, and run from Γ up to the wave that doubles the primitive cell. A point with * is interpolated, which is least sure for the lowest branches, and can make a real mode imaginary. At ζ = 0 the longitudinal modes have their shift for that direction.", "The remaining notes are on the crystal's structure and ground state.", "The gap in r²SCAN+rVV10 is typically 20 to 30% too narrow, by our tests."], "structure": {"origin_choice": 2, "cell": {"a": 7.733, "c": 6.201}, "sites": [["Sr", "2a", 0.25, 0.25, 0], ["Ga", "2d", 0.75, 0.25, 0.5], ["Al", "2c", 0.75, 0.25, 0], ["Se", "8m", 0.0814, 0.9186, 0.2468]], "relaxed_in": "r²SCAN+rVV10", "starting_structure": "a calculated one, made by putting other elements into a structure from the Materials Project or the Crystallography Open Database and relaxing it with the learned potential PET-OMat"}, "values": {"has_imaginary_modes": false, "highest_frequency_cm-1": 419, "optical_frequencies_at_gamma_cm-1": [50, 65, 65, 76, 78, 86, 92, 92, 106, 107, 107, 109, 109, 109, 115, 115, 124, 124, 124, 138, 138, 161, 163, 176, 188, 210, 211, 214, 214, 227, 227, 240, 249, 351, 351, 370, 370, 391, 405], "highest_longitudinal_frequency_at_gamma_cm-1": 419, "frequencies_at_zone_boundary_cm-1": {"X": [42, 42, 45, 45, 65, 65, 71, 71, 90, 90, 90, 90, 106, 106, 108, 108, 116, 116, 120, 120, 128, 128, 143, 143, 162, 162, 183, 183, 211, 211, 220, 220, 226, 226, 245, 245, 359, 359, 369, 369, 397, 397], "A": [45, 45, 68, 68, 74, 74, 84, 84, 85, 85, 96, 96, 98, 98, 103, 103, 111, 111, 130, 130, 131, 131, 132, 132, 138, 138, 199, 199, 203, 203, 217, 217, 228, 228, 267, 267, 360, 360, 361, 361, 400, 400], "Z": [46, 46, 62, 63, 63, 76, 76, 81, 81, 85, 95, 97, 102, 108, 114, 114, 114, 114, 114, 116, 120, 125, 133, 133, 145, 145, 198, 200, 202, 206, 218, 218, 226, 226, 260, 284, 357, 357, 362, 362, 391, 416], "M": [51, 51, 59, 59, 63, 63, 66, 66, 75, 75, 97, 97, 101, 101, 112, 112, 123, 123, 124, 124, 131, 131, 133, 133, 161, 161, 184, 184, 211, 211, 214, 214, 229, 229, 245, 245, 352, 352, 368, 368, 398, 398], "R": [54, 54, 64, 64, 67, 67, 82, 82, 88, 88, 89, 89, 102, 102, 112, 112, 112, 112, 120, 120, 126, 126, 139, 139, 139, 139, 199, 199, 201, 201, 222, 222, 224, 224, 268, 268, 360, 360, 361, 361, 401, 401]}, "dispersion_cm-1": {"(ζ, 0, 0)": {"ζ = 0": [0, 0, 0, 50, 65, 65, 76, 78, 86, 91, 93, 106, 107, 107, 109, 109, 111, 115, 115, 124, 124, 124, 138, 155, 161, 163, 176, 188, 210, 211, 214, 225, 227, 227, 240, 249, 351, 369, 370, 370, 391, 405], "ζ = 1/4*": [23, 24, 37, 52, 57, 68, 70, 80, 85, 92, 93, 101, 105, 105, 108, 111, 112, 116, 116, 120, 124, 133, 136, 151, 161, 163, 179, 187, 210, 211, 216, 224, 225, 226, 242, 248, 353, 367, 369, 370, 393, 402], "ζ = 1/2": [42, 42, 45, 45, 65, 65, 71, 71, 90, 90, 90, 90, 106, 106, 108, 108, 116, 116, 120, 120, 128, 128, 143, 143, 162, 162, 183, 183, 211, 211, 220, 220, 226, 226, 245, 245, 359, 359, 369, 369, 397, 397]}, "(ζ, ζ, 0)": {"ζ = 0": [0, 0, 0, 50, 65, 65, 76, 78, 86, 91, 93, 106, 107, 107, 109, 109, 111, 115, 115, 124, 124, 124, 138, 155, 161, 163, 176, 188, 210, 211, 214, 225, 227, 227, 240, 249, 351, 369, 370, 370, 391, 405], "ζ = 1/4*": [27, 33, 53, 56, 61, 61, 66, 79, 83, 83, 101, 101, 102, 104, 104, 111, 113, 115, 120, 121, 129, 132, 138, 145, 162, 162, 180, 186, 211, 211, 214, 221, 227, 228, 243, 247, 352, 363, 369, 370, 394, 401], "ζ = 1/2": [51, 51, 59, 59, 63, 63, 66, 66, 75, 75, 97, 97, 101, 101, 112, 112, 123, 123, 124, 124, 131, 131, 133, 133, 161, 161, 184, 184, 211, 211, 214, 214, 229, 229, 245, 245, 352, 352, 368, 368, 398, 398]}, "(0, 0, ζ)": {"ζ = 0": [0, 0, 0, 50, 65, 65, 76, 78, 91, 91, 92, 106, 107, 107, 109, 109, 109, 115, 115, 124, 124, 124, 138, 138, 161, 163, 176, 188, 210, 211, 214, 214, 227, 227, 249, 282, 351, 351, 370, 370, 391, 419], "ζ = 1/4*": [30, 30, 56, 60, 66, 66, 77, 77, 84, 84, 96, 98, 98, 106, 109, 112, 112, 116, 116, 121, 128, 128, 137, 142, 142, 153, 191, 191, 208, 209, 217, 217, 226, 226, 255, 283, 353, 353, 367, 367, 391, 418], "ζ = 1/2": [46, 46, 62, 63, 63, 76, 76, 81, 81, 85, 95, 97, 102, 108, 114, 114, 114, 114, 114, 116, 120, 125, 133, 133, 145, 145, 198, 200, 202, 206, 218, 218, 226, 226, 260, 284, 357, 357, 362, 362, 391, 416]}}, "density_of_states": {"bin_width_cm-1": 25, "percent_of_modes": [0, 4, 11, 15, 16, 13, 2, 5, 11, 4, 3, 0, 0, 0, 10, 3, 2]}, "mean_frequency_cm-1": 167, "mean_frequency_by_element_cm-1": {"Sr": 98, "Ga": 177, "Al": 323, "Se": 143}, "debye_temperature_of_the_mean_frequency_K": 321, "widest_gap_cm-1": 67, "branch_groups": [{"branches": 26, "range_cm-1": [0, 163], "kinetic_energy_percent": {"Se": 63, "Sr": 23}}, {"branches": 8, "range_cm-1": [176, 229], "kinetic_energy_percent": {"Se": 72, "Ga": 25}}, {"branches": 2, "range_cm-1": [240, 284], "kinetic_energy_percent": {"Ga": 60, "Se": 37}}, {"branches": 4, "range_cm-1": [351, 370], "kinetic_energy_percent": {"Al": 77, "Se": 20}}, {"branches": 2, "range_cm-1": [391, 419], "kinetic_energy_percent": {"Al": 84, "Se": 13}}], "zero_point_energy_meV_per_atom": 31.1, "vibrational_free_energy_meV_per_atom": {"50 K": 30, "100 K": 26, "200 K": 4, "298 K": -28, "600 K": -169, "1000 K": -415}, "vibrational_entropy_J_per_K_mol_atoms": {"50 K": 4.8, "100 K": 13.5, "200 K": 26.8, "298 K": 35.7, "600 K": 52.5, "1000 K": 65.1}, "isochoric_heat_capacity_J_per_K_mol_atoms": {"50 K": 8.8, "100 K": 16.2, "200 K": 21.6, "298 K": 23.3, "600 K": 24.5, "1000 K": 24.8}, "isochoric_specific_heat_at_298_K_J_per_g_K": 0.326, "mean_on_site_force_constant_N_per_m": {"Sr": 56, "Ga": 157, "Al": 184, "Se": 122}, "rms_displacement_along_one_axis_at_298_K_Å": {"Sr": 0.119, "Ga": 0.103, "Al": 0.101, "Se": 0.104}, "rms_displacement_along_one_axis_at_0_K_Å": {"Sr": 0.048, "Ga": 0.044, "Al": 0.052, "Se": 0.044}, "rms_displacement_by_axis_at_298_K_Å": {"Sr": {"c": 0.138, "perpendicular to c": 0.109}, "Ga": {"c": 0.081, "perpendicular to c": 0.113}, "Al": {"c": 0.088, "perpendicular to c": 0.106}, "Se": {"c": 0.096, "perpendicular to c": 0.107}}}, "ground_state": {"method": "r²SCAN+rVV10", "program": "dft", "energy_above_hull_meV_per_atom": 8, "magnetic_order": "none"}, "notes_on_the_results": {"notes": ["The zone's boundary is listed only where a wave doubles the cell. The softest mode there has 60% of its kinetic energy on Se, 20% on Sr and 15% on Ga, and moves the atoms mostly perpendicular to c."]}, "run_times": {"this_property": ["r²SCAN+rVV10 single point (14 atoms, 64 k-points): 22 s on 4 vCPUs (AMD EPYC).", "r²SCAN+rVV10 single point, 35 runs: from 10 s (14 atoms, 64 k-points) to 42 s (28 atoms, 32 k-points) on 16 vCPUs, summing to 14 min.", "r²SCAN DFPT permittivity and Born charges with their ground state (14 atoms, 48 k-points, further k-points of its own for the field's response): 18 s on 16 vCPUs (Intel Xeon).", "phonopy, phonon spectrum and thermal properties from given force constants (14 atoms): 2 s on 4 vCPUs (Intel Xeon).", "phonopy, phonon density of states from given force constants (14 atoms): 1 s on 4 vCPUs (Intel Xeon).", "phonopy, phonon dispersion from given force constants (14 atoms): 1 s on 4 vCPUs (Intel Xeon).", "Together these used 3.9 vCPU-hours."]}}